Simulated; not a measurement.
{"material": "TiNi on 6H-SiC(000-1)", "family": "contacts to silicon carbide", "design": {"semiconductor": "6H-SiC", "face": "(000-1)", "contact": "TiNi"}, "name": "TiNi on 6H-SiC(000-1)", "semiconductor": "6H-SiC", "semiconductor_face": "(000-1)", "contact": "TiNi", "contact_structure": "relaxed from COD 9010010", "contact_space_group": "P2_1/m", "spin": "none, so any magnetic order is left out", "terminating_element": null, "segregated_element": null, "method": "Periodic cells of alternating semiconductor and contact, each with two interfaces and its own orientation of the contact, which takes the strain. The learned potential PET-MAD chose each cell's endings and arrangement. Our DFT code then relaxed all but the semiconductor's middle in r²SCAN (PAW, 480 eV). A barrier joins r²SCAN's Fermi level to the bulk's HSE06 band edges through the electrostatic potential in that middle, with spin–orbit coupling in the valence edge. It is the named face's, and the interface energy is the mean of that face's and the opposite one's. The interface energy is against the bulk semiconductor and the strained contact, whose strain energy is the learned potential's, at the chemical potentials given, which are in the middle of any range that is left free, and against the pure element for any added atoms. That with no reservoir has each cell at the potentials that favour it least, of those that the two crystals allow. A relaxation has settled once its forces are under 0.12 eV/Å and the next step promises under 0.03 eV, or once they are under 0.35 eV/Å and two steps have gained under 0.03 eV.", "check_against_measurements": {"summary": "This method failed its comparison with measurements on such contacts. Against 8 published barriers of cleanly laid or reacted contacts on bare 6H-SiC, it was 0.39 eV off (root mean square), and 0.18 eV too high on average. Seven more, on oxygen-covered 3C-SiC, were 0.71 eV too low. Over all 15, the difference between two contacts was 0.51 eV off, which is worse than the 0.41 eV of predicting none, and had the right sign in only 12 of 23 pairs that differ by 0.2 eV or more. Most compounds, and interface energies, are unchecked. The calculated gaps are 0.11 to 0.14 eV under the measured ones in Hara's thesis (Kyoto University). So these values are this method's, and aren't known to be a real contact's.", "properties": {}}, "notes": ["on this polar face the barrier is rough, as the potential's slope in the semiconductor's middle is followed in a straight line to the face", "every interface is clean and at 0 K; the search lets the outer 3 to 4 Å of each crystal mix, which for a reactive metal can take up most or all of the contact, as that may be only 11 Å thick", "the search is short and can miss the lowest arrangement, and the barriers have no image lowering or band bending", "the k-mesh is shifted to leave out the zone's centre, so states at a band's very edge aren't sampled; a negative barrier means that the Fermi level lies in the band, and its size is rough", "VASP supplied the band edges' small steps from the k-mesh to the true extrema, and the spin–orbit shift", "the search could add or remove outer atoms, so the element that meets the contact needn't be the one that usually ends this face"], "caution": "Some of these results are doubtful; see the notes after them.", "electron_barrier_eV": 0.73, "hole_barrier_eV": 2.18, "hse06_band_gap_eV": 2.91, "interface_energy_J_per_m2": 1.12, "interface_energy_with_no_reservoir_J_per_m2": 1.46, "values_are": "means over the cells", "cells_without_a_result": 0, "barrier_standard_error_eV": 0.17, "barrier_standard_error_is": "from these cells' scatter", "chemical_potentials_against_the_elements_eV": {"Si": -0.36, "C": -0.36, "Ti": -0.41, "Ni": -0.41}, "cells": [{"contact_face": "(010)", "contact_strains_percent": [0.5, -4.2], "area_angstrom2": 65.6, "formula": "C60Ni39Si64Ti40", "electron_barrier_eV": 0.84, "hole_barrier_eV": 2.07, "interface_energy_J_per_m2": 1.23, "rough_electron_barrier_at_the_opposite_face_eV": 0.85, "k_mesh": [4, 4, 1], "largest_force_eV_per_angstrom": 0.06, "relaxation_settled": true, "thickest_mixed_layer_angstrom": 2.5, "contact_atoms": 79, "contact_atoms_over_3.6_angstrom_from_the_semiconductors": 45, "structure_from_the_learned_potential": {"lattice_angstrom": [[-3.077, 5.329, 0.0], [-7.692, -7.993, 0.0], [0.958, 0.945, 35.852]], "species": ["Ti", "Ti", "Ti", "Ni", "Ni", "Ni", "Ti", "C", "Ni", "Ni", "Ti", "C", "C", "Ni", "Ni", "Ti", "Ti", "Ti", "C", "Ni", "Ti", "Ti", "Ni", "Si", "Si", "Si", "Si", "Si", "Si", "Si", "Si", "C", "C", "C", "C", "C", "C", "C", "C", "Si", "Si", "Si", "Si", "Si", "Si", "Si", "Si", "C", "C", "C", "C", "C", "C", "C", "C", "Si", "Si", "Si", "Si", "Si", "Si", "Si", "Si", "C", "C", "C", "C", "C", "C", "C", "C", "Si", "Si", "Si", "Si", "Si", "Si", "Si", "Si", "C", "C", "C", "C", "C", "C", "C", "C", "Si", "Si", "Si", "Si", "Si", "Si", "Si", "Si", "C", "C", "C", "C", "C", "C", "C", "C", "Si", "Si", "Si", "Si", "Si", "Si", "Si", "Si", "C", "C", "C", "C", "C", "C", "C", "C", "Si", "Si", "Si", "Si", "Si", "Si", "Si", "Si", "C", "C", "C", "C", "C", "C", "C", "C", "Si", "Si", "Si", "Si", "Si", "Si", "Si", "Si", "Ni", "Ni", "Ni", "Ni", "Ni", "Ti", "Ti", "Ti", "Ti", "Ti", "Ni", "Ni", "Ni", "Ni", "Ni", "Ti", "Ti", "Ti", "Ti", "Ti", "Ni", "Ni", "Ni", "Ni", "Ni", "Ti", "Ti", "Ti", "Ti", "Ti", "Ti", "Ti", "Ti", "Ti", "Ti", "Ni", "Ni", "Ni", "Ni", "Ni", "Ni", "Ni", "Ni", "Ni", "Ni", "Ti", "Ti", "Ti", "Ti", "Ti", "Ti", "Ti", "Ti", "Ti", "Ti", "Ni", "Ni", "Ni", "Ni", "Ni"], "cartesian_positions_angstrom": [[-4.678, -4.288, -12.183], [-10.228, -3.231, -12.148], [-4.772, 0.934, -12.313], [-5.654, -1.693, -12.102], [-3.16, -2.217, -12.136], [-2.655, 2.346, -12.127], [-7.487, -3.776, -11.969], [-4.278, 3.349, -12.015], [-8.301, -1.325, -11.974], [-7.862, -6.27, -11.987], [-2.128, -0.018, -11.881], [-4.17, -0.745, -11.122], [-6.152, 1.623, -10.933], [-9.098, -2.743, -10.059], [-6.698, -2.485, -10.021], [-4.614, 2.817, -9.952], [-6.196, -5.497, -9.927], [-1.642, 2.539, -9.941], [-7.764, -4.121, -9.776], [-0.637, 0.251, -9.868], [-5.958, -0.049, -9.884], [-4.358, -2.549, -9.828], [-3.157, 0.028, -9.549], [-7.708, -4.364, -7.88], [-3.079, 3.617, -7.929], [-4.602, -4.475, -7.915], [-9.256, -1.853, -7.899], [-6.19, -1.83, -7.88], [-4.575, 0.915, -7.874], [-1.539, 0.848, -7.845], [-3.046, -1.731, -7.83], [-6.174, -5.34, -7.334], [-9.23, -5.319, -7.321], [-6.13, -0.019, -7.298], [-4.597, -2.681, -7.291], [-4.594, 2.686, -7.263], [-3.078, 0.019, -7.18], [-10.778, -2.662, -7.176], [-7.709, -2.658, -7.16], [-7.694, -2.662, -5.309], [-6.144, -0.006, -5.372], [-4.607, 2.674, -5.353], [-6.156, -5.337, -5.384], [-4.606, -2.669, -5.368], [-3.08, 0.007, -5.314], [-9.235, -5.326, -5.374], [-0.003, 0.002, -5.314], [-9.232, -1.767, -4.714], [-4.614, -4.449, -4.756], [-3.075, -1.778, -4.727], [-7.69, -4.452, -4.736], [-6.14, -1.776, -4.728], [-4.623, 0.896, -4.728], [-3.072, 3.549, -4.722], [-1.543, 0.899, -4.716], [-9.23, -1.776, -2.831], [-4.615, -4.441, -2.831], [-3.077, -1.776, -2.831], [-7.692, -4.441, -2.831], [-6.153, -1.776, -2.831], [-4.615, 0.888, -2.831], [-3.077, 3.553, -2.831], [-1.538, 0.888, -2.831], [-7.692, -6.217, -2.204], [-6.153, -3.553, -2.204], [-4.615, -0.888, -2.204], [-9.23, -3.553, -2.204], [-7.692, -0.888, -2.204], [-6.153, 1.776, -2.204], [-1.538, -0.888, -2.204], [-3.077, 1.776, -2.204], [-7.692, -6.217, -0.317], [-6.153, -3.553, -0.317], [-4.615, -0.888, -0.317], [-9.23, -3.553, -0.317], [-7.692, -0.888, -0.317], [-6.153, 1.776, -0.317], [-1.538, -0.888, -0.317], [-3.077, 1.776, -0.317], [-7.692, -2.664, 0.307], [-6.153, 0.0, 0.307], [-4.615, 2.664, 0.307], [-6.153, -5.329, 0.307], [-4.615, -2.664, 0.307], [-3.077, 0.0, 0.307], [-9.23, -5.329, 0.307], [0.0, 0.0, 0.307], [-7.692, -2.664, 2.2], [-6.153, 0.0, 2.2], [-4.615, 2.664, 2.2], [-6.153, -5.329, 2.2], [-4.615, -2.664, 2.2], [-3.077, 0.0, 2.2], [-9.23, -5.329, 2.2], [0.0, 0.0, 2.2], [-7.692, -6.217, 2.831], [-6.153, -3.553, 2.831], [-4.615, -0.888, 2.831], [-9.23, -3.553, 2.831], [-7.692, -0.888, 2.831], [-6.153, 1.776, 2.831], [-1.538, -0.888, 2.831], [-3.077, 1.776, 2.831], [-7.688, -6.215, 4.726], [-6.156, -3.557, 4.725], [-4.624, -0.891, 4.698], [-9.226, -3.549, 4.736], [-7.703, -0.888, 4.716], [-6.153, 1.77, 4.707], [-1.535, -0.89, 4.701], [-3.069, 1.772, 4.708], [-9.235, -1.766, 5.389], [-4.611, -4.448, 5.357], [-3.082, -1.773, 5.304], [-7.686, -4.446, 5.394], [-6.168, -1.772, 5.338], [-4.606, 0.88, 5.328], [-3.08, 3.547, 5.346], [-1.53, 0.879, 5.345], [-3.093, -1.766, 7.158], [-4.591, 0.875, 7.197], [-6.182, -1.768, 7.212], [-3.092, 3.537, 7.222], [-1.52, 0.861, 7.225], [-4.598, -4.444, 7.244], [-9.236, -1.757, 7.297], [-7.68, -4.45, 7.303], [-4.637, -2.64, 7.76], [-4.663, 2.654, 7.791], [-1.566, 2.634, 7.851], [-3.05, -0.018, 7.849], [-7.709, -2.66, 7.885], [-6.108, 0.001, 7.862], [-3.073, 5.292, 7.89], [-6.111, -5.298, 7.981], [-4.677, -2.601, 9.605], [-5.066, 2.55, 9.611], [-1.76, 2.492, 9.711], [-5.801, 0.096, 9.728], [-7.859, -2.675, 9.758], [-2.876, -0.006, 9.751], [-10.701, -2.836, 9.798], [-5.873, -5.046, 9.932], [-7.755, -4.682, 11.077], [-7.269, -0.66, 11.217], [-4.494, -0.973, 11.221], [-1.891, -1.366, 11.334], [-2.481, 3.638, 11.512], [-3.549, -3.565, 11.539], [-3.888, 1.503, 11.556], [-1.216, 1.025, 11.648], [-6.243, -2.86, 11.662], [-9.249, -1.975, 11.75], [-7.487, -1.826, 13.523], [-4.704, -2.414, 13.524], [-5.152, 2.449, 13.551], [-7.514, -6.49, 13.622], [-2.487, 1.973, 13.616], [-5.742, -0.083, 13.524], [-3.05, -0.533, 13.556], [-8.389, -4.23, 13.588], [-5.521, -4.905, 13.549], [-3.45, 4.313, 13.676], [-1.886, -1.352, 15.638], [-4.564, -0.844, 15.582], [-7.302, -0.318, 15.539], [-7.057, -5.061, 15.591], [-2.158, 3.464, 15.635], [-1.204, 1.115, 15.69], [-3.964, 1.615, 15.618], [-3.61, -3.222, 15.587], [-6.348, -2.663, 15.555], [-9.148, -2.069, 15.524], [-3.393, 4.26, 17.647], [-3.1, -0.516, 17.676], [-5.835, 0.004, 17.631], [-5.505, -4.802, 17.587], [-8.292, -4.266, 17.61], [-7.256, -6.628, 17.601], [-2.479, 1.942, 17.665], [-5.2, 2.442, 17.67], [-4.876, -2.35, 17.62], [-7.616, -1.823, 17.588], [-1.853, -1.34, 19.671], [-4.655, -0.806, 19.664], [-7.379, -0.307, 19.655], [-6.99, -5.098, 19.625], [-2.064, 3.435, 19.671], [-1.123, 1.085, 19.592], [-3.93, 1.701, 19.784], [-3.683, -3.174, 19.656], [-6.408, -2.662, 19.652], [-9.137, -2.132, 19.668], [-3.378, 4.267, 21.709], [-3.145, -0.465, 21.618], [-5.883, 0.003, 21.699], [-5.5, -4.836, 21.759], [-8.179, -4.273, 21.682], [-7.266, -6.638, 21.656], [-2.132, 1.845, 21.673], [-5.397, 2.524, 21.658], [-4.994, -2.341, 21.726], [-7.63, -1.849, 21.733]]}, "structure_relaxed_in_r2scan": {"lattice_angstrom": [[-3.077, 5.329, 0.0], [-7.692, -7.993, 0.0], [0.97, 0.918, 35.856]], "species": ["Ti", "Ti", "Ti", "Ni", "Ni", "Ni", "Ti", "C", "Ni", "Ni", "Ti", "C", "C", "Ni", "Ni", "Ti", "Ti", "Ti", "C", "Ni", "Ti", "Ti", "Ni", "Si", "Si", "Si", "Si", "Si", "Si", "Si", "Si", "C", "C", "C", "C", "C", "C", "C", "C", "Si", "Si", "Si", "Si", "Si", "Si", "Si", "Si", "C", "C", "C", "C", "C", "C", "C", "C", "Si", "Si", "Si", "Si", "Si", "Si", "Si", "Si", "C", "C", "C", "C", "C", "C", "C", "C", "Si", "Si", "Si", "Si", "Si", "Si", "Si", "Si", "C", "C", "C", "C", "C", "C", "C", "C", "Si", "Si", "Si", "Si", "Si", "Si", "Si", "Si", "C", "C", "C", "C", "C", "C", "C", "C", "Si", "Si", "Si", "Si", "Si", "Si", "Si", "Si", "C", "C", "C", "C", "C", "C", "C", "C", "Si", "Si", "Si", "Si", "Si", "Si", "Si", "Si", "C", "C", "C", "C", "C", "C", "C", "C", "Si", "Si", "Si", "Si", "Si", "Si", "Si", "Si", "Ni", "Ni", "Ni", "Ni", "Ni", "Ti", "Ti", "Ti", "Ti", "Ti", "Ni", "Ni", "Ni", "Ni", "Ni", "Ti", "Ti", "Ti", "Ti", "Ti", "Ni", "Ni", "Ni", "Ni", "Ni", "Ti", "Ti", "Ti", "Ti", "Ti", "Ti", "Ti", "Ti", "Ti", "Ti", "Ni", "Ni", "Ni", "Ni", "Ni", "Ni", "Ni", "Ni", "Ni", "Ni", "Ti", "Ti", "Ti", "Ti", "Ti", "Ti", "Ti", "Ti", "Ti", "Ti", "Ni", "Ni", "Ni", "Ni", "Ni"], "cartesian_positions_angstrom": [[-4.662, -4.245, -12.267], [-10.267, -3.16, -12.19], [-4.771, 0.926, -12.358], [-5.647, -1.7, -12.161], [-3.135, -2.197, -12.137], [-2.682, 2.403, -12.146], [-7.519, -3.714, -11.953], [-4.275, 3.417, -12.041], [-8.361, -1.246, -12.004], [-7.937, -6.218, -12.055], [-2.182, 0.012, -11.904], [-4.209, -0.735, -11.165], [-6.163, 1.602, -10.985], [-9.106, -2.677, -10.095], [-6.687, -2.453, -10.055], [-4.605, 2.801, -9.982], [-6.222, -5.479, -9.928], [-1.626, 2.549, -10.002], [-7.774, -4.067, -9.776], [-0.662, 0.3, -9.901], [-5.934, -0.048, -9.926], [-4.36, -2.556, -9.857], [-3.168, 0.018, -9.578], [-7.707, -4.366, -7.893], [-3.072, 3.599, -7.929], [-4.586, -4.471, -7.923], [-9.248, -1.862, -7.914], [-6.199, -1.838, -7.908], [-4.572, 0.903, -7.883], [-1.534, 0.841, -7.857], [-3.048, -1.723, -7.855], [-6.166, -5.342, -7.342], [-9.221, -5.327, -7.308], [-6.126, -0.029, -7.287], [-4.601, -2.675, -7.292], [-4.596, 2.685, -7.265], [-3.065, 0.017, -7.158], [-10.769, -2.678, -7.177], [-7.707, -2.664, -7.158], [-7.692, -2.666, -5.317], [-6.143, -0.011, -5.374], [-4.606, 2.674, -5.357], [-6.156, -5.339, -5.393], [-4.607, -2.67, -5.376], [-3.076, 0.007, -5.307], [-9.229, -5.329, -5.373], [0.001, -0.006, -5.319], [-9.231, -1.77, -4.71], [-4.614, -4.451, -4.752], [-3.075, -1.782, -4.72], [-7.689, -4.452, -4.727], [-6.141, -1.781, -4.721], [-4.622, 0.895, -4.721], [-3.071, 3.544, -4.715], [-1.536, 0.896, -4.708], [-9.23, -1.776, -2.831], [-4.615, -4.441, -2.831], [-3.077, -1.776, -2.831], [-7.692, -4.441, -2.831], [-6.153, -1.776, -2.831], [-4.615, 0.888, -2.831], [-3.077, 3.553, -2.831], [-1.538, 0.888, -2.831], [-7.692, -6.217, -2.204], [-6.153, -3.553, -2.204], [-4.615, -0.888, -2.204], [-9.23, -3.553, -2.204], [-7.692, -0.888, -2.204], [-6.153, 1.776, -2.204], [-1.538, -0.888, -2.204], [-3.077, 1.776, -2.204], [-7.692, -6.217, -0.317], [-6.153, -3.553, -0.317], [-4.615, -0.888, -0.317], [-9.23, -3.553, -0.317], [-7.692, -0.888, -0.317], [-6.153, 1.776, -0.317], [-1.538, -0.888, -0.317], [-3.077, 1.776, -0.317], [-7.692, -2.664, 0.307], [-6.153, 0.0, 0.307], [-4.615, 2.664, 0.307], [-6.153, -5.329, 0.307], [-4.615, -2.664, 0.307], [-3.077, 0.0, 0.307], [-9.23, -5.329, 0.307], [0.0, 0.0, 0.307], [-7.692, -2.664, 2.2], [-6.153, 0.0, 2.2], [-4.615, 2.664, 2.2], [-6.153, -5.329, 2.2], [-4.615, -2.664, 2.2], [-3.077, 0.0, 2.2], [-9.23, -5.329, 2.2], [0.0, 0.0, 2.2], [-7.692, -6.217, 2.831], [-6.153, -3.553, 2.831], [-4.615, -0.888, 2.831], [-9.23, -3.553, 2.831], [-7.692, -0.888, 2.831], [-6.153, 1.776, 2.831], [-1.538, -0.888, 2.831], [-3.077, 1.776, 2.831], [-7.684, -6.211, 4.728], [-6.153, -3.552, 4.732], [-4.621, -0.887, 4.702], [-9.223, -3.546, 4.742], [-7.697, -0.883, 4.718], [-6.149, 1.776, 4.712], [-1.532, -0.887, 4.706], [-3.064, 1.776, 4.712], [-9.228, -1.758, 5.38], [-4.604, -4.441, 5.357], [-3.079, -1.768, 5.307], [-7.684, -4.443, 5.393], [-6.163, -1.765, 5.34], [-4.6, 0.887, 5.326], [-3.077, 3.55, 5.345], [-1.524, 0.884, 5.344], [-3.086, -1.759, 7.168], [-4.579, 0.883, 7.2], [-6.166, -1.76, 7.223], [-3.084, 3.542, 7.23], [-1.512, 0.865, 7.232], [-4.591, -4.436, 7.252], [-9.221, -1.752, 7.293], [-7.677, -4.447, 7.313], [-4.626, -2.632, 7.777], [-4.656, 2.664, 7.799], [-1.563, 2.635, 7.869], [-3.038, -0.014, 7.852], [-7.694, -2.653, 7.878], [-6.092, 0.012, 7.865], [-3.054, 5.3, 7.882], [-6.102, -5.294, 7.979], [-4.711, -2.613, 9.622], [-5.034, 2.556, 9.624], [-1.813, 2.456, 9.725], [-5.777, 0.163, 9.735], [-7.845, -2.663, 9.751], [-2.862, -0.0, 9.759], [-10.637, -2.797, 9.774], [-5.881, -5.048, 9.939], [-7.781, -4.716, 11.105], [-7.236, -0.639, 11.213], [-4.555, -0.97, 11.239], [-1.97, -1.375, 11.367], [-2.522, 3.645, 11.49], [-3.555, -3.553, 11.521], [-3.899, 1.495, 11.534], [-1.172, 0.992, 11.607], [-6.26, -2.875, 11.657], [-9.238, -1.938, 11.691], [-7.525, -1.831, 13.524], [-4.748, -2.462, 13.525], [-5.17, 2.404, 13.557], [-7.478, -6.489, 13.585], [-2.502, 1.925, 13.592], [-5.778, -0.076, 13.557], [-3.081, -0.58, 13.545], [-8.438, -4.266, 13.549], [-5.538, -4.926, 13.608], [-3.47, 4.282, 13.667], [-1.876, -1.34, 15.623], [-4.561, -0.846, 15.567], [-7.31, -0.301, 15.558], [-7.074, -5.06, 15.591], [-2.156, 3.475, 15.597], [-1.186, 1.119, 15.661], [-3.941, 1.62, 15.606], [-3.591, -3.182, 15.602], [-6.366, -2.645, 15.552], [-9.151, -2.068, 15.547], [-3.408, 4.231, 17.625], [-3.101, -0.549, 17.675], [-5.853, -0.039, 17.622], [-5.531, -4.826, 17.568], [-8.312, -4.276, 17.612], [-7.301, -6.643, 17.587], [-2.471, 1.918, 17.626], [-5.206, 2.409, 17.636], [-4.889, -2.372, 17.612], [-7.647, -1.842, 17.575], [-1.826, -1.347, 19.632], [-4.65, -0.804, 19.656], [-7.377, -0.301, 19.633], [-6.982, -5.075, 19.6], [-2.085, 3.446, 19.643], [-1.126, 1.108, 19.573], [-3.904, 1.692, 19.754], [-3.658, -3.175, 19.647], [-6.399, -2.636, 19.631], [-9.143, -2.103, 19.646], [-3.373, 4.289, 21.684], [-3.147, -0.524, 21.594], [-5.88, -0.037, 21.683], [-5.522, -4.875, 21.733], [-8.222, -4.289, 21.629], [-7.289, -6.624, 21.611], [-2.161, 1.83, 21.64], [-5.332, 2.502, 21.621], [-5.02, -2.377, 21.701], [-7.666, -1.853, 21.724]]}}, {"contact_face": "(10-1)", "contact_strains_percent": [0.6, -5.9], "area_angstrom2": 73.8, "formula": "C67Ni40Si71Ti40", "electron_barrier_eV": 1.15, "hole_barrier_eV": 1.76, "interface_energy_J_per_m2": 1.31, "rough_electron_barrier_at_the_opposite_face_eV": 1.07, "k_mesh": [4, 4, 1], "largest_force_eV_per_angstrom": 0.112, "relaxation_settled": true, "thickest_mixed_layer_angstrom": 1.4, "contact_atoms": 80, "contact_atoms_over_3.6_angstrom_from_the_semiconductors": 44, "structure_from_the_learned_potential": {"lattice_angstrom": [[9.23, 0.0, 0.0], [4.615, 7.993, 0.0], [0.748, 2.877, 34.306]], "species": ["Ti", "Ti", "Ti", "Ti", "Ni", "Ni", "Ni", "Ni", "Ni", "Ni", "Ni", "Ni", "C", "Ti", "C", "Ti", "Ti", "Ti", "Ti", "Ti", "Ti", "Ti", "C", "C", "Si", "Si", "Si", "Si", "Si", "Si", "Si", "Si", "C", "C", "C", "C", "C", "C", "C", "C", "C", "Si", "Si", "Si", "Si", "Si", "Si", "Si", "Si", "Si", "Si", "C", "C", "C", "C", "C", "C", "C", "C", "C", "Si", "Si", "Si", "Si", "Si", "Si", "Si", "Si", "Si", "C", "C", "C", "C", "C", "C", "C", "C", "C", "Si", "Si", "Si", "Si", "Si", "Si", "Si", "Si", "Si", "C", "C", "C", "C", "C", "C", "C", "C", "C", "Si", "Si", "Si", "Si", "Si", "Si", "Si", "Si", "Si", "C", "C", "C", "C", "C", "C", "C", "C", "C", "Si", "Si", "Si", "Si", "Si", "Si", "Si", "Si", "Si", "C", "C", "C", "C", "C", "C", "C", "C", "C", "Si", "Si", "Si", "Si", "Si", "Si", "Si", "Si", "Si", "C", "C", "C", "C", "C", "C", "C", "C", "C", "Si", "Si", "Si", "Si", "Si", "Si", "Si", "Si", "Ni", "Ni", "Ni", "Ni", "Ni", "Ni", "Ni", "Ni", "Ti", "Ti", "Ti", "Ti", "Ti", "Ti", "Ti", "Ti", "Ni", "Ni", "Ni", "Ni", "Ni", "Ni", "Ni", "Ni", "Ti", "Ti", "Ti", "Ti", "Ti", "Ti", "Ti", "Ti", "Ni", "Ni", "Ni", "Ni", "Ni", "Ni", "Ni", "Ni", "Ti", "Ti", "Ti", "Ti", "Ti", "Ti", "Ti", "Ti", "Ni", "Ni", "Ni", "Ni", "Ni", "Ni", "Ni", "Ni", "Ti", "Ti", "Ti", "Ti"], "cartesian_positions_angstrom": [[10.013, 1.698, -12.954], [5.36, 5.802, -12.877], [10.163, 5.739, -12.925], [5.356, 1.844, -13.074], [3.215, 1.641, -12.024], [7.617, 1.863, -12.004], [7.813, 5.731, -11.675], [9.467, 3.658, -11.826], [12.322, 6.077, -11.655], [6.127, 7.815, -11.683], [6.037, 3.82, -11.735], [10.518, 7.809, -11.692], [11.217, 4.404, -11.393], [3.821, 3.988, -10.456], [3.598, 2.015, -10.149], [13.02, 8.041, -10.403], [3.363, -0.058, -9.945], [7.784, 3.5, -10.039], [1.571, 2.45, -9.965], [5.892, 5.9, -9.913], [5.615, 1.608, -10.164], [9.993, 5.502, -10.024], [1.238, 0.204, -9.77], [7.935, 5.728, -9.696], [9.312, 3.563, -7.903], [3.087, 3.575, -7.916], [7.612, 0.95, -7.941], [1.464, 0.701, -7.921], [6.082, 3.566, -7.949], [4.465, 6.23, -7.868], [7.766, 6.105, -7.858], [4.671, 0.858, -7.833], [7.693, 2.746, -7.316], [1.563, 2.547, -7.372], [6.112, 5.367, -7.328], [4.602, 2.653, -7.248], [7.702, 7.927, -7.342], [9.31, 5.31, -7.209], [9.131, 0.003, -7.22], [3.058, 5.294, -7.133], [6.177, 0.032, -7.136], [10.852, 6.28, -7.785], [-0.034, 0.008, -5.34], [1.549, 2.629, -5.401], [3.073, 5.318, -5.291], [3.086, -0.013, -5.381], [4.616, 2.666, -5.352], [6.134, 5.348, -5.383], [6.166, 0.017, -5.294], [7.694, 2.7, -5.384], [9.262, 5.325, -5.327], [7.691, 0.928, -4.708], [9.252, 3.541, -4.746], [10.773, 6.226, -4.687], [1.541, 0.869, -4.754], [3.067, 3.529, -4.726], [4.612, 6.225, -4.712], [4.604, 0.89, -4.72], [6.152, 3.572, -4.744], [7.695, 6.209, -4.75], [7.692, 0.888, -2.831], [9.23, 3.553, -2.831], [10.768, 6.217, -2.831], [1.538, 0.888, -2.831], [3.077, 3.553, -2.831], [4.615, 6.217, -2.831], [4.615, 0.888, -2.831], [6.153, 3.553, -2.831], [7.692, 6.217, -2.831], [6.153, 1.776, -2.204], [7.692, 4.441, -2.204], [9.23, 7.105, -2.204], [9.23, 1.776, -2.204], [10.768, 4.441, -2.204], [12.307, 7.105, -2.204], [3.077, 1.776, -2.204], [4.615, 4.441, -2.204], [6.153, 7.105, -2.204], [6.153, 1.776, -0.317], [7.692, 4.441, -0.317], [9.23, 7.105, -0.317], [9.23, 1.776, -0.317], [10.768, 4.441, -0.317], [12.307, 7.105, -0.317], [3.077, 1.776, -0.317], [4.615, 4.441, -0.317], [6.153, 7.105, -0.317], [0.0, 0.0, 0.307], [1.538, 2.664, 0.307], [3.077, 5.329, 0.307], [3.077, 0.0, 0.307], [4.615, 2.664, 0.307], [6.153, 5.329, 0.307], [6.153, 0.0, 0.307], [7.692, 2.664, 0.307], [9.23, 5.329, 0.307], [0.0, 0.0, 2.2], [1.538, 2.664, 2.2], [3.077, 5.329, 2.2], [3.077, 0.0, 2.2], [4.615, 2.664, 2.2], [6.153, 5.329, 2.2], [6.153, 0.0, 2.2], [7.692, 2.664, 2.2], [9.23, 5.329, 2.2], [6.153, 1.776, 2.831], [7.692, 4.441, 2.831], [9.23, 7.105, 2.831], [9.23, 1.776, 2.831], [10.768, 4.441, 2.831], [12.307, 7.105, 2.831], [3.077, 1.776, 2.831], [4.615, 4.441, 2.831], [6.153, 7.105, 2.831], [6.145, 1.779, 4.711], [7.688, 4.436, 4.721], [9.228, 7.098, 4.733], [9.231, 1.762, 4.71], [10.769, 4.443, 4.716], [12.3, 7.099, 4.721], [3.085, 1.783, 4.708], [4.615, 4.452, 4.71], [6.163, 7.098, 4.722], [7.68, 0.88, 5.34], [9.234, 3.535, 5.331], [10.768, 6.212, 5.388], [1.554, 0.884, 5.338], [3.08, 3.566, 5.325], [4.618, 6.23, 5.361], [4.613, 0.885, 5.335], [6.143, 3.559, 5.338], [7.691, 6.202, 5.391], [9.242, 3.504, 7.199], [1.582, 0.889, 7.211], [7.656, 0.88, 7.214], [3.12, 3.559, 7.203], [6.088, 3.548, 7.224], [4.609, 0.913, 7.219], [4.62, 6.251, 7.252], [10.769, 6.208, 7.298], [7.689, 6.183, 7.302], [7.654, 2.663, 7.781], [1.586, 2.663, 7.817], [9.24, 0.071, 7.829], [4.59, 2.656, 7.854], [9.24, 5.249, 7.864], [3.106, 5.344, 7.884], [7.72, 7.97, 7.878], [6.118, 0.004, 7.897], [6.117, 5.322, 7.906], [7.487, 2.658, 9.616], [1.987, 2.653, 9.67], [9.288, 0.415, 9.669], [9.282, 4.907, 9.701], [3.402, 5.14, 9.762], [3.396, 0.179, 9.761], [5.825, 5.115, 9.8], [5.818, 0.238, 9.8], [4.383, 2.613, 9.908], [7.555, 0.808, 10.972], [7.535, 4.497, 10.988], [1.759, 0.803, 11.046], [11.001, 4.513, 11.049], [4.642, 6.754, 11.076], [9.3, 2.662, 10.943], [9.258, 6.573, 11.089], [6.361, 2.644, 11.901], [6.936, 6.631, 12.012], [11.56, 6.671, 12.017], [2.494, 2.665, 12.338], [4.512, 4.621, 12.308], [4.478, 0.689, 12.362], [9.124, 0.818, 12.792], [9.137, 4.5, 12.797], [6.734, 4.616, 13.561], [6.712, 0.678, 13.514], [11.486, 4.713, 13.693], [2.207, 0.608, 13.654], [10.001, 2.657, 14.233], [5.198, 2.636, 14.036], [5.106, 6.608, 13.708], [9.738, 6.696, 13.717], [7.529, 2.601, 14.894], [3.037, 2.595, 15.092], [12.052, 6.744, 14.96], [7.431, 6.634, 14.922], [0.436, 0.55, 15.619], [5.072, 0.514, 15.493], [5.01, 4.767, 15.43], [9.641, 4.778, 15.603], [7.365, 0.644, 16.662], [2.74, 0.625, 16.602], [2.7, 4.684, 16.434], [7.259, 4.633, 16.4], [1.162, 2.672, 16.84], [5.69, 2.642, 16.706], [5.815, 6.624, 17.004], [10.465, 6.648, 17.048], [8.04, 2.721, 17.826], [3.433, 2.738, 17.923], [3.487, 6.541, 17.966], [8.098, 6.558, 17.852], [0.91, 0.73, 18.477], [5.552, 0.712, 18.456], [5.659, 4.565, 18.394], [10.287, 4.582, 18.502], [7.843, 0.629, 19.396], [3.173, 0.661, 19.302], [3.442, 4.627, 19.723], [7.936, 4.668, 19.55], [1.767, 2.642, 19.894], [6.375, 2.646, 19.832], [6.214, 6.672, 19.724], [10.909, 6.618, 19.768], [8.601, 2.639, 20.866], [4.064, 2.446, 20.893], [3.846, 6.713, 21.046], [8.518, 6.808, 20.761]]}, "structure_relaxed_in_r2scan": {"lattice_angstrom": [[9.23, 0.0, 0.0], [4.615, 7.993, 0.0], [0.588, 2.782, 34.306]], "species": ["Ti", "Ti", "Ti", "Ti", "Ni", "Ni", "Ni", "Ni", "Ni", "Ni", "Ni", "Ni", "C", "Ti", "C", "Ti", "Ti", "Ti", "Ti", "Ti", "Ti", "Ti", "C", "C", "Si", "Si", "Si", "Si", "Si", "Si", "Si", "Si", "C", "C", "C", "C", "C", "C", "C", "C", "C", "Si", "Si", "Si", "Si", "Si", "Si", "Si", "Si", "Si", "Si", "C", "C", "C", "C", "C", "C", "C", "C", "C", "Si", "Si", "Si", "Si", "Si", "Si", "Si", "Si", "Si", "C", "C", "C", "C", "C", "C", "C", "C", "C", "Si", "Si", "Si", "Si", "Si", "Si", "Si", "Si", "Si", "C", "C", "C", "C", "C", "C", "C", "C", "C", "Si", "Si", "Si", "Si", "Si", "Si", "Si", "Si", "Si", "C", "C", "C", "C", "C", "C", "C", "C", "C", "Si", "Si", "Si", "Si", "Si", "Si", "Si", "Si", "Si", "C", "C", "C", "C", "C", "C", "C", "C", "C", "Si", "Si", "Si", "Si", "Si", "Si", "Si", "Si", "Si", "C", "C", "C", "C", "C", "C", "C", "C", "C", "Si", "Si", "Si", "Si", "Si", "Si", "Si", "Si", "Ni", "Ni", "Ni", "Ni", "Ni", "Ni", "Ni", "Ni", "Ti", "Ti", "Ti", "Ti", "Ti", "Ti", "Ti", "Ti", "Ni", "Ni", "Ni", "Ni", "Ni", "Ni", "Ni", "Ni", "Ti", "Ti", "Ti", "Ti", "Ti", "Ti", "Ti", "Ti", "Ni", "Ni", "Ni", "Ni", "Ni", "Ni", "Ni", "Ni", "Ti", "Ti", "Ti", "Ti", "Ti", "Ti", "Ti", "Ti", "Ni", "Ni", "Ni", "Ni", "Ni", "Ni", "Ni", "Ni", "Ti", "Ti", "Ti", "Ti"], "cartesian_positions_angstrom": [[10.072, 1.826, -13.018], [5.399, 5.913, -12.949], [10.196, 5.853, -13.038], [5.431, 1.932, -13.176], [3.321, 1.762, -12.03], [7.685, 1.987, -12.011], [7.802, 5.798, -11.745], [9.557, 3.787, -11.865], [12.344, 6.173, -11.746], [6.144, 7.928, -11.719], [5.978, 3.889, -11.864], [10.593, 7.951, -11.794], [11.265, 4.523, -11.354], [3.84, 4.117, -10.407], [3.596, 2.102, -10.152], [13.039, 8.179, -10.517], [3.327, 0.03, -9.955], [7.849, 3.696, -10.147], [1.58, 2.517, -10.026], [5.915, 5.992, -9.986], [5.636, 1.76, -10.239], [10.068, 5.87, -10.267], [1.208, 0.25, -9.797], [7.988, 5.832, -9.749], [9.266, 3.54, -7.888], [3.095, 3.548, -7.916], [7.627, 0.894, -7.951], [1.451, 0.704, -7.941], [6.106, 3.551, -7.942], [4.466, 6.173, -7.892], [7.776, 6.099, -7.884], [4.691, 0.851, -7.862], [7.681, 2.68, -7.28], [1.549, 2.548, -7.374], [6.126, 5.348, -7.319], [4.609, 2.636, -7.247], [7.704, 7.928, -7.359], [9.252, 5.266, -7.148], [9.15, -0.044, -7.222], [3.023, 5.274, -7.163], [6.167, -0.028, -7.163], [10.761, 6.199, -7.833], [-0.033, -0.014, -5.346], [1.542, 2.623, -5.394], [3.06, 5.31, -5.312], [3.082, -0.018, -5.387], [4.618, 2.654, -5.355], [6.139, 5.34, -5.378], [6.16, -0.01, -5.312], [7.687, 2.672, -5.366], [9.239, 5.305, -5.304], [7.687, 0.899, -4.706], [9.242, 3.523, -4.724], [10.764, 6.208, -4.682], [1.537, 0.862, -4.751], [3.067, 3.524, -4.728], [4.606, 6.207, -4.713], [4.606, 0.878, -4.724], [6.15, 3.561, -4.736], [7.687, 6.211, -4.732], [7.692, 0.888, -2.831], [9.23, 3.553, -2.831], [10.768, 6.217, -2.831], [1.538, 0.888, -2.831], [3.077, 3.553, -2.831], [4.615, 6.217, -2.831], [4.615, 0.888, -2.831], [6.153, 3.553, -2.831], [7.692, 6.217, -2.831], [6.153, 1.776, -2.204], [7.692, 4.441, -2.204], [9.23, 7.105, -2.204], [9.23, 1.776, -2.204], [10.768, 4.441, -2.204], [12.307, 7.105, -2.204], [3.077, 1.776, -2.204], [4.615, 4.441, -2.204], [6.153, 7.105, -2.204], [6.153, 1.776, -0.317], [7.692, 4.441, -0.317], [9.23, 7.105, -0.317], [9.23, 1.776, -0.317], [10.768, 4.441, -0.317], [12.307, 7.105, -0.317], [3.077, 1.776, -0.317], [4.615, 4.441, -0.317], [6.153, 7.105, -0.317], [0.0, 0.0, 0.307], [1.538, 2.664, 0.307], [3.077, 5.329, 0.307], [3.077, 0.0, 0.307], [4.615, 2.664, 0.307], [6.153, 5.329, 0.307], [6.153, 0.0, 0.307], [7.692, 2.664, 0.307], [9.23, 5.329, 0.307], [0.0, 0.0, 2.2], [1.538, 2.664, 2.2], [3.077, 5.329, 2.2], [3.077, 0.0, 2.2], [4.615, 2.664, 2.2], [6.153, 5.329, 2.2], [6.153, 0.0, 2.2], [7.692, 2.664, 2.2], [9.23, 5.329, 2.2], [6.153, 1.776, 2.831], [7.692, 4.441, 2.831], [9.23, 7.105, 2.831], [9.23, 1.776, 2.831], [10.768, 4.441, 2.831], [12.307, 7.105, 2.831], [3.077, 1.776, 2.831], [4.615, 4.441, 2.831], [6.153, 7.105, 2.831], [6.149, 1.777, 4.713], [7.691, 4.436, 4.724], [9.232, 7.096, 4.738], [9.234, 1.762, 4.714], [10.772, 4.444, 4.718], [12.303, 7.099, 4.726], [3.087, 1.781, 4.709], [4.618, 4.452, 4.712], [6.166, 7.098, 4.727], [7.683, 0.88, 5.34], [9.237, 3.536, 5.325], [10.772, 6.211, 5.391], [1.557, 0.883, 5.338], [3.084, 3.565, 5.318], [4.621, 6.23, 5.361], [4.617, 0.884, 5.331], [6.146, 3.557, 5.337], [7.694, 6.202, 5.392], [9.248, 3.506, 7.193], [1.589, 0.887, 7.217], [7.663, 0.881, 7.22], [3.122, 3.557, 7.197], [6.102, 3.55, 7.227], [4.616, 0.902, 7.216], [4.627, 6.239, 7.257], [10.779, 6.204, 7.312], [7.693, 6.183, 7.313], [7.669, 2.663, 7.782], [1.587, 2.663, 7.807], [9.245, 0.064, 7.835], [4.595, 2.651, 7.84], [9.244, 5.244, 7.872], [3.117, 5.331, 7.887], [7.732, 7.973, 7.881], [6.125, 0.005, 7.901], [6.124, 5.314, 7.916], [7.552, 2.663, 9.61], [1.966, 2.659, 9.647], [9.282, 0.362, 9.669], [9.279, 4.919, 9.703], [3.439, 5.053, 9.751], [3.431, 0.23, 9.752], [5.828, 5.099, 9.808], [5.828, 0.232, 9.799], [4.377, 2.652, 9.867], [7.565, 0.847, 10.968], [7.544, 4.471, 10.999], [1.758, 0.8, 11.014], [11.0, 4.521, 11.038], [4.658, 6.727, 11.08], [9.323, 2.672, 10.991], [9.269, 6.584, 11.078], [6.255, 2.655, 11.798], [6.955, 6.621, 12.014], [11.58, 6.688, 12.017], [2.522, 2.662, 12.297], [4.485, 4.642, 12.41], [4.459, 0.662, 12.432], [9.118, 0.791, 12.791], [9.131, 4.539, 12.798], [6.746, 4.626, 13.576], [6.72, 0.686, 13.505], [11.484, 4.71, 13.668], [2.207, 0.616, 13.624], [9.991, 2.66, 14.135], [5.221, 2.644, 14.005], [5.145, 6.637, 13.699], [9.789, 6.674, 13.712], [7.548, 2.605, 14.857], [3.025, 2.61, 15.064], [12.084, 6.738, 14.953], [7.464, 6.667, 14.91], [0.446, 0.55, 15.573], [5.072, 0.521, 15.475], [5.005, 4.782, 15.428], [9.653, 4.786, 15.557], [7.35, 0.649, 16.638], [2.745, 0.66, 16.591], [2.7, 4.681, 16.437], [7.269, 4.638, 16.377], [1.138, 2.678, 16.766], [5.707, 2.63, 16.687], [5.814, 6.662, 16.975], [10.45, 6.644, 17.009], [8.027, 2.718, 17.798], [3.418, 2.75, 17.921], [3.474, 6.557, 17.967], [8.081, 6.595, 17.844], [0.894, 0.766, 18.419], [5.524, 0.697, 18.398], [5.608, 4.584, 18.312], [10.236, 4.574, 18.449], [7.83, 0.657, 19.392], [3.145, 0.679, 19.304], [3.378, 4.645, 19.726], [7.865, 4.69, 19.466], [1.716, 2.67, 19.878], [6.302, 2.651, 19.73], [6.149, 6.688, 19.668], [10.886, 6.626, 19.734], [8.53, 2.672, 20.809], [3.968, 2.481, 20.906], [3.781, 6.72, 21.06], [8.42, 6.81, 20.731]]}}, {"contact_face": "(011)", "contact_strains_percent": [-1.5, -6.7], "area_angstrom2": 65.6, "formula": "C72Ni32Si73Ti39", "electron_barrier_eV": 0.44, "hole_barrier_eV": 2.47, "interface_energy_J_per_m2": 0.97, "rough_electron_barrier_at_the_opposite_face_eV": 0.72, "k_mesh": [4, 4, 1], "largest_force_eV_per_angstrom": 0.104, "relaxation_settled": true, "thickest_mixed_layer_angstrom": 0.9, "contact_atoms": 71, "contact_atoms_over_3.6_angstrom_from_the_semiconductors": 43, "structure_from_the_learned_potential": {"lattice_angstrom": [[-3.077, 5.329, 0.0], [-7.692, -7.993, 0.0], [2.909, 0.509, 37.205]], "species": ["Ti", "Ti", "Ti", "Ti", "Ni", "Ni", "Ni", "Ni", "Ni", "Ni", "Ni", "Ni", "Si", "Ti", "Ti", "Ti", "Ti", "Ti", "Ti", "Ti", "Si", "Si", "Si", "Si", "Si", "Si", "Si", "Si", "C", "C", "C", "C", "C", "C", "C", "C", "Si", "Si", "Si", "Si", "Si", "Si", "Si", "Si", "C", "C", "C", "C", "C", "C", "C", "C", "Si", "Si", "Si", "Si", "Si", "Si", "Si", "Si", "C", "C", "C", "C", "C", "C", "C", "C", "Si", "Si", "Si", "Si", "Si", "Si", "Si", "Si", "C", "C", "C", "C", "C", "C", "C", "C", "Si", "Si", "Si", "Si", "Si", "Si", "Si", "Si", "C", "C", "C", "C", "C", "C", "C", "C", "Si", "Si", "Si", "Si", "Si", "Si", "Si", "Si", "C", "C", "C", "C", "C", "C", "C", "C", "Si", "Si", "Si", "Si", "Si", "Si", "Si", "Si", "C", "C", "C", "C", "C", "C", "C", "C", "Si", "Si", "Si", "Si", "Si", "Si", "Si", "Si", "C", "C", "C", "C", "C", "C", "C", "C", "Si", "Si", "Si", "Si", "Si", "Si", "Si", "Si", "C", "C", "C", "C", "C", "C", "C", "C", "Ti", "Ti", "Ti", "Ti", "Ti", "Ti", "Ti", "Ti", "Ni", "Ni", "Ni", "Ni", "Ni", "Ni", "Ni", "Ni", "Ti", "Ti", "Ti", "Ti", "Ti", "Ti", "Ti", "Ti", "Ni", "Ni", "Ni", "Ni", "Ni", "Ni", "Ni", "Ni", "Ti", "Ti", "Ti", "Ti", "Ti", "Ti", "Ti", "Ti", "Ni", "Ni", "Ni", "Ni", "Ni", "Ni", "Ni", "Ni", "Ti", "Ti", "Ti", "Ti"], "cartesian_positions_angstrom": [[-4.597, 0.9, -15.907], [-8.388, -3.287, -15.42], [-6.176, -1.416, -15.462], [-2.634, 2.565, -15.08], [-8.143, -1.038, -14.158], [-10.672, -3.131, -14.196], [-6.264, 0.7, -14.248], [-4.995, 3.04, -14.276], [-3.815, -0.405, -14.138], [-4.518, -2.648, -14.01], [-6.865, -3.233, -13.493], [-8.89, -4.571, -13.353], [-6.932, -5.398, -12.973], [-1.509, 0.879, -12.603], [-4.628, 1.01, -12.324], [-6.023, -1.433, -12.358], [-4.628, -4.395, -12.267], [-3.247, 3.511, -12.206], [-9.099, -2.182, -12.286], [-3.071, -1.738, -12.191], [-7.654, -6.236, -10.454], [-6.218, -3.508, -10.435], [-3.062, 1.744, -10.36], [-1.545, -0.844, -10.325], [-9.222, -3.667, -10.331], [-6.162, 1.794, -10.334], [-7.691, -0.88, -10.365], [-4.616, -0.843, -10.303], [-9.214, -1.828, -9.809], [-4.663, -4.412, -9.793], [-1.507, 0.916, -9.752], [-3.1, 3.528, -9.747], [-7.662, -4.484, -9.76], [-6.159, -1.749, -9.762], [-3.082, -1.749, -9.738], [-4.62, 0.918, -9.73], [-9.225, -1.793, -7.893], [-7.679, -4.458, -7.87], [-4.634, -4.432, -7.886], [-1.525, 0.903, -7.855], [-3.082, 3.547, -7.854], [-6.157, -1.769, -7.866], [-3.08, -1.764, -7.848], [-4.617, 0.906, -7.844], [-7.686, -2.673, -7.268], [-6.163, 0.011, -7.266], [-3.073, 5.328, -7.26], [-3.074, 0.015, -7.252], [-6.147, -5.346, -7.263], [-4.62, -2.659, -7.257], [-9.227, -5.324, -7.249], [-4.621, 2.675, -7.237], [-7.689, -2.668, -5.355], [-6.157, 0.004, -5.353], [-4.616, 2.668, -5.337], [-6.149, -5.335, -5.354], [-4.617, -2.663, -5.348], [-3.075, 0.006, -5.343], [-9.227, -5.327, -5.345], [0.005, 0.002, -5.35], [-9.226, -1.779, -4.725], [-4.616, -4.439, -4.727], [-3.08, -1.773, -4.724], [-7.687, -4.443, -4.727], [-6.155, -1.773, -4.729], [-4.617, 0.889, -4.725], [-3.075, 3.555, -4.722], [-1.535, 0.889, -4.724], [-9.23, -1.776, -2.831], [-4.615, -4.441, -2.831], [-3.077, -1.776, -2.831], [-7.692, -4.441, -2.831], [-6.153, -1.776, -2.831], [-4.615, 0.888, -2.831], [-3.077, 3.553, -2.831], [-1.538, 0.888, -2.831], [-7.692, -6.217, -2.204], [-6.153, -3.553, -2.204], [-4.615, -0.888, -2.204], [-9.23, -3.553, -2.204], [-7.692, -0.888, -2.204], [-6.153, 1.776, -2.204], [-1.538, -0.888, -2.204], [-3.077, 1.776, -2.204], [-7.692, -6.217, -0.317], [-6.153, -3.553, -0.317], [-4.615, -0.888, -0.317], [-9.23, -3.553, -0.317], [-7.692, -0.888, -0.317], [-6.153, 1.776, -0.317], [-1.538, -0.888, -0.317], [-3.077, 1.776, -0.317], [-7.692, -2.664, 0.307], [-6.153, 0.0, 0.307], [-4.615, 2.664, 0.307], [-6.153, -5.329, 0.307], [-4.615, -2.664, 0.307], [-3.077, 0.0, 0.307], [-9.23, -5.329, 0.307], [0.0, 0.0, 0.307], [-7.692, -2.664, 2.2], [-6.153, 0.0, 2.2], [-4.615, 2.664, 2.2], [-6.153, -5.329, 2.2], [-4.615, -2.664, 2.2], [-3.077, 0.0, 2.2], [-9.23, -5.329, 2.2], [0.0, 0.0, 2.2], [-7.692, -6.217, 2.831], [-6.153, -3.553, 2.831], [-4.615, -0.888, 2.831], [-9.23, -3.553, 2.831], [-7.692, -0.888, 2.831], [-6.153, 1.776, 2.831], [-1.538, -0.888, 2.831], [-3.077, 1.776, 2.831], [-7.69, -6.22, 4.713], [-6.155, -3.554, 4.713], [-4.616, -0.89, 4.712], [-9.229, -3.555, 4.713], [-7.692, -0.89, 4.714], [-6.155, 1.773, 4.711], [-1.539, -0.891, 4.711], [-3.076, 1.773, 4.711], [-9.229, -1.779, 5.352], [-4.618, -4.442, 5.35], [-3.079, -1.78, 5.346], [-7.692, -4.443, 5.35], [-6.154, -1.778, 5.35], [-4.616, 0.886, 5.347], [-3.076, 3.549, 5.346], [-1.537, 0.885, 5.346], [-3.073, 3.546, 7.215], [-1.534, 0.881, 7.218], [-7.69, -4.444, 7.224], [-4.622, -4.44, 7.221], [-9.226, -1.784, 7.228], [-4.617, 0.886, 7.218], [-3.081, -1.777, 7.216], [-6.16, -1.779, 7.223], [-9.227, -5.338, 7.852], [-10.763, -2.676, 7.853], [-3.077, -0.002, 7.846], [-6.154, -5.335, 7.862], [-7.688, -2.672, 7.868], [-4.616, 2.665, 7.843], [-6.162, 0.002, 7.853], [-4.62, -2.662, 7.861], [-10.752, -2.704, 9.728], [-9.216, -5.347, 9.726], [-6.151, -5.313, 9.739], [-3.06, -0.009, 9.719], [-4.617, 2.674, 9.712], [-6.176, 0.009, 9.724], [-7.686, -2.682, 9.756], [-4.635, -2.643, 9.74], [-9.21, -1.798, 10.392], [-1.523, 0.857, 10.384], [-4.622, 0.892, 10.354], [-3.067, 3.523, 10.393], [-7.691, -4.453, 10.42], [-3.076, -1.763, 10.388], [-6.171, -1.752, 10.414], [-4.635, -4.415, 10.411], [-7.598, -6.338, 11.846], [-4.671, -0.758, 11.942], [-3.137, 1.752, 11.909], [-7.765, -0.827, 11.996], [-1.505, -0.933, 12.038], [-9.236, -3.719, 12.077], [-6.151, 1.806, 11.862], [-6.078, -3.391, 12.123], [-1.37, 1.762, 13.577], [-2.872, -0.102, 13.744], [-6.928, -4.847, 13.617], [-4.064, -2.285, 13.631], [-8.25, -2.631, 13.84], [-6.359, -1.034, 13.885], [-4.912, 1.25, 13.913], [-3.192, 3.224, 13.941], [-7.748, -7.864, 14.754], [-5.779, -6.046, 15.2], [-2.077, -1.944, 15.221], [-4.051, -4.225, 14.882], [-6.45, -2.978, 15.475], [-8.59, -4.758, 15.346], [-2.946, 1.385, 15.702], [-4.62, -0.807, 15.431], [-6.783, -0.838, 16.707], [-8.715, -2.644, 16.57], [-2.926, 3.627, 16.562], [-5.265, 1.164, 16.532], [-5.543, -4.526, 17.215], [-7.52, -6.357, 17.073], [-1.68, -0.156, 17.034], [-3.971, -2.608, 17.021], [-5.815, -2.303, 18.54], [-7.744, -4.151, 18.211], [-2.046, 1.97, 18.432], [-3.92, -0.291, 18.153], [-8.48, -1.232, 18.676], [-10.504, -3.05, 18.589], [-4.759, 2.834, 18.174], [-6.586, 0.762, 18.779], [-5.743, -4.421, 19.92], [-7.549, -6.147, 19.754], [-1.962, -0.356, 19.578], [-3.647, -2.358, 19.775], [-7.443, -2.625, 20.443], [-9.14, -4.337, 20.305], [-3.927, 1.098, 20.139], [-5.552, -0.745, 20.447], [-7.716, -0.472, 21.812], [-9.728, -2.327, 21.58], [-3.748, 3.364, 20.91], [-5.732, 1.468, 21.769]]}, "structure_relaxed_in_r2scan": {"lattice_angstrom": [[-3.077, 5.329, 0.0], [-7.692, -7.993, 0.0], [2.823, 0.51, 37.187]], "species": ["Ti", "Ti", "Ti", "Ti", "Ni", "Ni", "Ni", "Ni", "Ni", "Ni", "Ni", "Ni", "Si", "Ti", "Ti", "Ti", "Ti", "Ti", "Ti", "Ti", "Si", "Si", "Si", "Si", "Si", "Si", "Si", "Si", "C", "C", "C", "C", "C", "C", "C", "C", "Si", "Si", "Si", "Si", "Si", "Si", "Si", "Si", "C", "C", "C", "C", "C", "C", "C", "C", "Si", "Si", "Si", "Si", "Si", "Si", "Si", "Si", "C", "C", "C", "C", "C", "C", "C", "C", "Si", "Si", "Si", "Si", "Si", "Si", "Si", "Si", "C", "C", "C", "C", "C", "C", "C", "C", "Si", "Si", "Si", "Si", "Si", "Si", "Si", "Si", "C", "C", "C", "C", "C", "C", "C", "C", "Si", "Si", "Si", "Si", "Si", "Si", "Si", "Si", "C", "C", "C", "C", "C", "C", "C", "C", "Si", "Si", "Si", "Si", "Si", "Si", "Si", "Si", "C", "C", "C", "C", "C", "C", "C", "C", "Si", "Si", "Si", "Si", "Si", "Si", "Si", "Si", "C", "C", "C", "C", "C", "C", "C", "C", "Si", "Si", "Si", "Si", "Si", "Si", "Si", "Si", "C", "C", "C", "C", "C", "C", "C", "C", "Ti", "Ti", "Ti", "Ti", "Ti", "Ti", "Ti", "Ti", "Ni", "Ni", "Ni", "Ni", "Ni", "Ni", "Ni", "Ni", "Ti", "Ti", "Ti", "Ti", "Ti", "Ti", "Ti", "Ti", "Ni", "Ni", "Ni", "Ni", "Ni", "Ni", "Ni", "Ni", "Ti", "Ti", "Ti", "Ti", "Ti", "Ti", "Ti", "Ti", "Ni", "Ni", "Ni", "Ni", "Ni", "Ni", "Ni", "Ni", "Ti", "Ti", "Ti", "Ti"], "cartesian_positions_angstrom": [[-4.554, 0.823, -16.045], [-8.419, -3.274, -15.35], [-6.127, -1.426, -15.447], [-2.662, 2.526, -15.054], [-8.08, -1.016, -14.199], [-10.701, -3.221, -14.238], [-6.249, 0.741, -14.326], [-4.99, 2.972, -14.286], [-3.839, -0.362, -14.161], [-4.512, -2.613, -14.02], [-6.852, -3.185, -13.502], [-8.905, -4.581, -13.32], [-6.887, -5.348, -13.14], [-1.484, 0.878, -12.721], [-4.65, 1.008, -12.346], [-6.026, -1.417, -12.361], [-4.616, -4.387, -12.281], [-3.245, 3.507, -12.19], [-9.175, -2.134, -12.35], [-3.04, -1.768, -12.19], [-7.694, -6.258, -10.481], [-6.216, -3.503, -10.458], [-3.055, 1.724, -10.372], [-1.54, -0.821, -10.344], [-9.207, -3.658, -10.372], [-6.15, 1.782, -10.348], [-7.701, -0.876, -10.388], [-4.622, -0.846, -10.321], [-9.221, -1.825, -9.816], [-4.658, -4.413, -9.789], [-1.517, 0.91, -9.69], [-3.084, 3.526, -9.762], [-7.664, -4.491, -9.774], [-6.17, -1.749, -9.754], [-3.08, -1.748, -9.741], [-4.615, 0.907, -9.709], [-9.225, -1.794, -7.906], [-7.678, -4.46, -7.89], [-4.63, -4.432, -7.891], [-1.529, 0.9, -7.833], [-3.077, 3.546, -7.871], [-6.157, -1.766, -7.872], [-3.076, -1.764, -7.857], [-4.614, 0.902, -7.838], [-7.686, -2.674, -7.267], [-6.161, 0.012, -7.252], [-3.066, 5.325, -7.249], [-3.075, 0.009, -7.229], [-6.145, -5.346, -7.261], [-4.618, -2.658, -7.254], [-9.225, -5.318, -7.236], [-4.616, 2.676, -7.232], [-7.69, -2.667, -5.363], [-6.158, 0.005, -5.354], [-4.614, 2.67, -5.342], [-6.15, -5.335, -5.36], [-4.617, -2.663, -5.354], [-3.076, 0.003, -5.34], [-9.227, -5.323, -5.347], [0.007, -0.001, -5.352], [-9.226, -1.779, -4.721], [-4.618, -4.439, -4.722], [-3.079, -1.775, -4.716], [-7.686, -4.441, -4.722], [-6.155, -1.774, -4.725], [-4.618, 0.891, -4.717], [-3.075, 3.554, -4.714], [-1.534, 0.89, -4.719], [-9.23, -1.776, -2.831], [-4.615, -4.441, -2.831], [-3.077, -1.776, -2.831], [-7.692, -4.441, -2.831], [-6.153, -1.776, -2.831], [-4.615, 0.888, -2.831], [-3.077, 3.553, -2.831], [-1.538, 0.888, -2.831], [-7.692, -6.217, -2.204], [-6.153, -3.553, -2.204], [-4.615, -0.888, -2.204], [-9.23, -3.553, -2.204], [-7.692, -0.888, -2.204], [-6.153, 1.776, -2.204], [-1.538, -0.888, -2.204], [-3.077, 1.776, -2.204], [-7.692, -6.217, -0.317], [-6.153, -3.553, -0.317], [-4.615, -0.888, -0.317], [-9.23, -3.553, -0.317], [-7.692, -0.888, -0.317], [-6.153, 1.776, -0.317], [-1.538, -0.888, -0.317], [-3.077, 1.776, -0.317], [-7.692, -2.664, 0.307], [-6.153, 0.0, 0.307], [-4.615, 2.664, 0.307], [-6.153, -5.329, 0.307], [-4.615, -2.664, 0.307], [-3.077, 0.0, 0.307], [-9.23, -5.329, 0.307], [0.0, 0.0, 0.307], [-7.692, -2.664, 2.2], [-6.153, 0.0, 2.2], [-4.615, 2.664, 2.2], [-6.153, -5.329, 2.2], [-4.615, -2.664, 2.2], [-3.077, 0.0, 2.2], [-9.23, -5.329, 2.2], [0.0, 0.0, 2.2], [-7.692, -6.217, 2.831], [-6.153, -3.553, 2.831], [-4.615, -0.888, 2.831], [-9.23, -3.553, 2.831], [-7.692, -0.888, 2.831], [-6.153, 1.776, 2.831], [-1.538, -0.888, 2.831], [-3.077, 1.776, 2.831], [-7.688, -6.217, 4.718], [-6.152, -3.55, 4.718], [-4.614, -0.887, 4.717], [-9.226, -3.551, 4.718], [-7.69, -0.886, 4.719], [-6.153, 1.778, 4.716], [-1.536, -0.888, 4.717], [-3.074, 1.776, 4.717], [-9.225, -1.774, 5.352], [-4.614, -4.437, 5.352], [-3.076, -1.776, 5.348], [-7.687, -4.439, 5.351], [-6.151, -1.773, 5.352], [-4.615, 0.89, 5.349], [-3.072, 3.553, 5.346], [-1.533, 0.888, 5.348], [-3.067, 3.553, 7.229], [-1.528, 0.886, 7.232], [-7.685, -4.438, 7.237], [-4.616, -4.434, 7.237], [-9.22, -1.777, 7.241], [-4.613, 0.892, 7.234], [-3.075, -1.772, 7.232], [-6.154, -1.773, 7.239], [-9.22, -5.33, 7.856], [-10.756, -2.668, 7.861], [-3.072, 0.005, 7.847], [-6.147, -5.327, 7.869], [-7.683, -2.665, 7.871], [-4.609, 2.672, 7.854], [-6.156, 0.008, 7.864], [-4.614, -2.656, 7.868], [-10.752, -2.69, 9.751], [-9.214, -5.338, 9.743], [-6.149, -5.308, 9.76], [-3.059, -0.003, 9.729], [-4.618, 2.681, 9.738], [-6.176, 0.012, 9.752], [-7.687, -2.675, 9.769], [-4.626, -2.639, 9.761], [-9.208, -1.786, 10.403], [-1.526, 0.869, 10.373], [-4.615, 0.892, 10.363], [-3.06, 3.531, 10.398], [-7.69, -4.443, 10.421], [-3.074, -1.755, 10.388], [-6.168, -1.754, 10.42], [-4.634, -4.41, 10.428], [-7.626, -6.318, 11.846], [-4.664, -0.781, 11.902], [-3.14, 1.767, 11.884], [-7.759, -0.823, 11.978], [-1.49, -0.907, 11.98], [-9.272, -3.672, 12.041], [-6.113, 1.779, 11.866], [-6.101, -3.412, 12.077], [-1.396, 1.733, 13.566], [-2.902, -0.166, 13.694], [-6.926, -4.84, 13.661], [-4.163, -2.302, 13.612], [-8.293, -2.578, 13.857], [-6.37, -1.012, 13.889], [-4.869, 1.235, 13.934], [-3.163, 3.224, 13.953], [-7.728, -7.875, 14.65], [-5.796, -6.041, 15.286], [-2.058, -1.935, 15.176], [-3.995, -4.21, 14.848], [-6.46, -2.994, 15.386], [-8.609, -4.767, 15.342], [-2.926, 1.366, 15.668], [-4.596, -0.866, 15.453], [-6.776, -0.833, 16.678], [-8.676, -2.649, 16.583], [-2.875, 3.671, 16.59], [-5.227, 1.143, 16.503], [-5.495, -4.496, 17.211], [-7.488, -6.367, 17.098], [-1.628, -0.119, 17.017], [-3.934, -2.645, 17.018], [-5.809, -2.277, 18.473], [-7.696, -4.192, 18.166], [-2.021, 1.965, 18.383], [-3.907, -0.278, 18.084], [-8.446, -1.178, 18.685], [-10.527, -2.982, 18.675], [-4.742, 2.863, 18.084], [-6.523, 0.806, 18.765], [-5.609, -4.317, 19.916], [-7.419, -6.055, 19.806], [-2.051, -0.45, 19.536], [-3.687, -2.386, 19.756], [-7.512, -2.675, 20.372], [-9.202, -4.387, 20.243], [-4.035, 1.027, 20.112], [-5.636, -0.802, 20.403], [-7.811, -0.559, 21.768], [-9.839, -2.432, 21.604], [-3.838, 3.274, 20.875], [-5.857, 1.458, 21.756]]}}, {"contact_face": "(011)", "contact_strains_percent": [-1.4, -6.8], "area_angstrom2": 65.6, "formula": "C68Ni32Si64Ti40", "electron_barrier_eV": 0.48, "hole_barrier_eV": 2.43, "interface_energy_J_per_m2": 0.99, "rough_electron_barrier_at_the_opposite_face_eV": 0.78, "k_mesh": [4, 4, 1], "largest_force_eV_per_angstrom": 0.107, "relaxation_settled": true, "thickest_mixed_layer_angstrom": 0.4, "contact_atoms": 72, "contact_atoms_over_3.6_angstrom_from_the_semiconductors": 44, "structure_from_the_learned_potential": {"lattice_angstrom": [[-3.077, 5.329, 0.0], [-7.692, -7.993, 0.0], [2.198, 2.959, 34.997]], "species": ["Ti", "Ti", "Ti", "Ti", "Ni", "Ni", "Ni", "Ni", "Ni", "Ni", "Ni", "Ni", "Ti", "Ti", "C", "Ti", "Ti", "Ti", "C", "Ti", "Ti", "C", "C", "Ti", "Si", "Si", "Si", "Si", "Si", "Si", "Si", "Si", "C", "C", "C", "C", "C", "C", "C", "C", "Si", "Si", "Si", "Si", "Si", "Si", "Si", "Si", "C", "C", "C", "C", "C", "C", "C", "C", "Si", "Si", "Si", "Si", "Si", "Si", "Si", "Si", "C", "C", "C", "C", "C", "C", "C", "C", "Si", "Si", "Si", "Si", "Si", "Si", "Si", "Si", "C", "C", "C", "C", "C", "C", "C", "C", "Si", "Si", "Si", "Si", "Si", "Si", "Si", "Si", "C", "C", "C", "C", "C", "C", "C", "C", "Si", "Si", "Si", "Si", "Si", "Si", "Si", "Si", "C", "C", "C", "C", "C", "C", "C", "C", "Si", "Si", "Si", "Si", "Si", "Si", "Si", "Si", "C", "C", "C", "C", "C", "C", "C", "C", "Si", "Si", "Si", "Si", "Si", "Si", "Si", "Si", "C", "C", "C", "C", "C", "C", "C", "C", "Ti", "Ti", "Ti", "Ti", "Ti", "Ti", "Ti", "Ti", "Ni", "Ni", "Ni", "Ni", "Ni", "Ni", "Ni", "Ni", "Ti", "Ti", "Ti", "Ti", "Ti", "Ti", "Ti", "Ti", "Ni", "Ni", "Ni", "Ni", "Ni", "Ni", "Ni", "Ni", "Ti", "Ti", "Ti", "Ti", "Ti", "Ti", "Ti", "Ti", "Ni", "Ni", "Ni", "Ni", "Ni", "Ni", "Ni", "Ni", "Ti", "Ti", "Ti", "Ti"], "cartesian_positions_angstrom": [[-8.305, -3.262, -13.363], [-3.216, 3.8, -13.234], [-5.732, -2.645, -13.101], [-2.939, -2.099, -13.231], [-7.307, -1.158, -12.064], [-1.831, -0.346, -11.995], [-4.621, -0.774, -11.942], [-9.693, -1.812, -11.906], [-7.307, -4.663, -11.746], [-2.924, 1.873, -11.701], [-4.7, -4.163, -11.691], [-5.299, 1.52, -11.713], [-9.93, -3.973, -10.389], [-8.446, -6.598, -10.272], [-1.212, -0.631, -10.094], [-7.436, -2.576, -10.089], [-4.498, -2.585, -9.932], [-6.108, 0.03, -9.902], [-9.419, -1.962, -9.824], [-5.88, -5.308, -9.876], [-3.166, 0.02, -9.772], [-7.855, -4.571, -9.789], [-2.691, 2.037, -9.768], [-4.633, 2.733, -9.749], [-9.294, -1.85, -7.932], [-7.748, -4.482, -7.918], [-6.16, -1.781, -7.907], [-4.591, -4.424, -7.864], [-3.116, -1.772, -7.84], [-4.658, 0.889, -7.84], [-3.025, 3.553, -7.832], [-1.518, 0.924, -7.816], [-6.163, -5.356, -7.342], [-7.712, -2.689, -7.324], [-4.614, 2.686, -7.284], [-3.078, 0.022, -7.284], [-6.164, -0.014, -7.243], [-4.634, -2.661, -7.243], [-3.09, 5.319, -7.182], [-9.225, -5.328, -7.154], [-7.692, -2.669, -5.385], [-6.157, -0.004, -5.348], [-4.611, 2.677, -5.356], [-6.152, -5.336, -5.393], [-4.622, -2.663, -5.348], [-3.074, 0.012, -5.354], [-9.222, -5.324, -5.3], [0.003, 0.001, -5.314], [-9.219, -1.774, -4.737], [-4.62, -4.444, -4.742], [-3.078, -1.77, -4.74], [-7.674, -4.438, -4.733], [-6.16, -1.778, -4.736], [-4.618, 0.895, -4.74], [-3.081, 3.552, -4.708], [-1.541, 0.886, -4.71], [-9.23, -1.776, -2.831], [-4.615, -4.441, -2.831], [-3.077, -1.776, -2.831], [-7.692, -4.441, -2.831], [-6.153, -1.776, -2.831], [-4.615, 0.888, -2.831], [-3.077, 3.553, -2.831], [-1.538, 0.888, -2.831], [-7.692, -6.217, -2.204], [-6.153, -3.553, -2.204], [-4.615, -0.888, -2.204], [-9.23, -3.553, -2.204], [-7.692, -0.888, -2.204], [-6.153, 1.776, -2.204], [-1.538, -0.888, -2.204], [-3.077, 1.776, -2.204], [-7.692, -6.217, -0.317], [-6.153, -3.553, -0.317], [-4.615, -0.888, -0.317], [-9.23, -3.553, -0.317], [-7.692, -0.888, -0.317], [-6.153, 1.776, -0.317], [-1.538, -0.888, -0.317], [-3.077, 1.776, -0.317], [-7.692, -2.664, 0.307], [-6.153, 0.0, 0.307], [-4.615, 2.664, 0.307], [-6.153, -5.329, 0.307], [-4.615, -2.664, 0.307], [-3.077, 0.0, 0.307], [-9.23, -5.329, 0.307], [0.0, 0.0, 0.307], [-7.692, -2.664, 2.2], [-6.153, 0.0, 2.2], [-4.615, 2.664, 2.2], [-6.153, -5.329, 2.2], [-4.615, -2.664, 2.2], [-3.077, 0.0, 2.2], [-9.23, -5.329, 2.2], [0.0, 0.0, 2.2], [-7.692, -6.217, 2.831], [-6.153, -3.553, 2.831], [-4.615, -0.888, 2.831], [-9.23, -3.553, 2.831], [-7.692, -0.888, 2.831], [-6.153, 1.776, 2.831], [-1.538, -0.888, 2.831], [-3.077, 1.776, 2.831], [-7.692, -6.217, 4.714], [-6.154, -3.555, 4.713], [-4.615, -0.892, 4.713], [-9.23, -3.553, 4.714], [-7.693, -0.892, 4.712], [-6.153, 1.772, 4.712], [-1.538, -0.89, 4.713], [-3.076, 1.775, 4.713], [-9.232, -1.777, 5.35], [-4.616, -4.445, 5.346], [-3.076, -1.781, 5.347], [-7.692, -4.441, 5.351], [-6.154, -1.78, 5.349], [-4.614, 0.884, 5.348], [-3.076, 3.552, 5.348], [-1.538, 0.887, 5.35], [-4.617, -4.45, 7.215], [-3.072, -1.786, 7.216], [-3.076, 3.553, 7.22], [-4.615, 0.881, 7.22], [-6.158, -1.781, 7.222], [-1.536, 0.886, 7.223], [-7.694, -4.437, 7.224], [-9.235, -1.776, 7.225], [-4.613, -2.676, 7.843], [-3.074, -0.011, 7.848], [-7.699, -2.661, 7.86], [-9.231, -5.328, 7.856], [-6.154, -0.004, 7.853], [-4.608, 2.657, 7.854], [-7.693, -7.996, 7.862], [-6.158, -5.327, 7.862], [-4.608, -2.71, 9.708], [-3.057, -0.013, 9.717], [-9.222, -5.301, 9.731], [-6.164, -0.012, 9.731], [-4.601, 2.65, 9.732], [-7.709, -2.639, 9.743], [-0.006, 0.008, 9.745], [-6.156, -5.318, 9.743], [-6.151, -1.786, 10.367], [-1.538, 0.892, 10.386], [-3.058, -1.812, 10.379], [-4.601, 0.862, 10.385], [-7.7, -4.406, 10.399], [-9.254, -1.76, 10.411], [-3.075, 3.566, 10.411], [-4.612, -4.458, 10.42], [-4.58, -1.053, 11.826], [-2.988, 1.807, 11.897], [-7.739, -6.083, 11.972], [-6.173, -3.457, 11.942], [-6.021, 1.727, 12.022], [-9.225, -3.501, 12.057], [-1.551, -0.959, 12.034], [-7.881, -0.861, 12.095], [-6.12, -0.398, 13.453], [-3.748, 0.233, 13.524], [-1.339, 0.654, 13.702], [-9.706, -1.781, 13.869], [-4.444, -3.726, 13.813], [-6.86, -4.59, 13.922], [-1.714, 2.996, 14.003], [-4.279, 2.554, 13.879], [-3.15, -1.696, 14.792], [-5.864, -2.227, 14.92], [-3.455, 4.393, 15.149], [-8.393, -3.167, 15.259], [-8.083, -0.306, 15.216], [-7.808, -6.016, 15.807], [-2.785, 1.21, 15.514], [-5.456, 0.724, 15.374], [-4.12, -3.412, 16.469], [-6.456, -4.11, 16.514], [-2.014, 3.107, 16.754], [-4.558, 2.628, 16.529], [-7.141, -1.779, 17.066], [-10.008, -2.471, 17.198], [-1.869, -0.341, 17.155], [-4.587, -1.019, 16.983], [-6.393, 0.248, 18.238], [-5.912, -5.849, 18.25], [-0.981, 1.497, 18.644], [-3.716, 0.952, 18.255], [-5.511, -2.946, 18.629], [-8.13, -3.69, 18.384], [-3.278, 3.79, 18.69], [-2.911, -2.229, 18.419], [-4.665, -0.882, 19.664], [-7.265, -1.665, 19.766], [-9.815, -2.327, 19.786], [-2.149, -0.375, 19.828], [-4.709, -4.559, 20.324], [-7.149, -5.236, 20.304], [-2.625, 1.955, 20.356], [-5.167, 1.498, 20.206], [-3.823, -2.491, 21.332], [-6.478, -3.27, 21.696], [-9.098, -4.196, 21.246], [-4.184, 3.405, 21.429]]}, "structure_relaxed_in_r2scan": {"lattice_angstrom": [[-3.077, 5.329, 0.0], [-7.692, -7.993, 0.0], [2.135, 3.008, 35.003]], "species": ["Ti", "Ti", "Ti", "Ti", "Ni", "Ni", "Ni", "Ni", "Ni", "Ni", "Ni", "Ni", "Ti", "Ti", "C", "Ti", "Ti", "Ti", "C", "Ti", "Ti", "C", "C", "Ti", "Si", "Si", "Si", "Si", "Si", "Si", "Si", "Si", "C", "C", "C", "C", "C", "C", "C", "C", "Si", "Si", "Si", "Si", "Si", "Si", "Si", "Si", "C", "C", "C", "C", "C", "C", "C", "C", "Si", "Si", "Si", "Si", "Si", "Si", "Si", "Si", "C", "C", "C", "C", "C", "C", "C", "C", "Si", "Si", "Si", "Si", "Si", "Si", "Si", "Si", "C", "C", "C", "C", "C", "C", "C", "C", "Si", "Si", "Si", "Si", "Si", "Si", "Si", "Si", "C", "C", "C", "C", "C", "C", "C", "C", "Si", "Si", "Si", "Si", "Si", "Si", "Si", "Si", "C", "C", "C", "C", "C", "C", "C", "C", "Si", "Si", "Si", "Si", "Si", "Si", "Si", "Si", "C", "C", "C", "C", "C", "C", "C", "C", "Si", "Si", "Si", "Si", "Si", "Si", "Si", "Si", "C", "C", "C", "C", "C", "C", "C", "C", "Ti", "Ti", "Ti", "Ti", "Ti", "Ti", "Ti", "Ti", "Ni", "Ni", "Ni", "Ni", "Ni", "Ni", "Ni", "Ni", "Ti", "Ti", "Ti", "Ti", "Ti", "Ti", "Ti", "Ti", "Ni", "Ni", "Ni", "Ni", "Ni", "Ni", "Ni", "Ni", "Ti", "Ti", "Ti", "Ti", "Ti", "Ti", "Ti", "Ti", "Ni", "Ni", "Ni", "Ni", "Ni", "Ni", "Ni", "Ni", "Ti", "Ti", "Ti", "Ti"], "cartesian_positions_angstrom": [[-8.278, -3.29, -13.444], [-3.178, 3.785, -13.234], [-5.608, -2.729, -13.122], [-2.864, -2.102, -13.315], [-7.188, -1.372, -12.096], [-1.797, -0.38, -12.059], [-4.588, -0.758, -12.008], [-9.618, -1.8, -11.877], [-7.285, -4.531, -11.724], [-2.958, 1.861, -11.77], [-4.71, -4.384, -11.704], [-5.33, 1.558, -11.782], [-9.982, -3.961, -10.37], [-8.463, -6.592, -10.292], [-1.235, -0.643, -10.152], [-7.495, -2.538, -9.969], [-4.508, -2.591, -10.13], [-6.126, 0.031, -9.964], [-9.457, -1.933, -9.825], [-5.938, -5.278, -9.803], [-3.162, 0.018, -9.811], [-7.881, -4.544, -9.795], [-2.706, 2.033, -9.84], [-4.635, 2.701, -9.766], [-9.295, -1.836, -7.927], [-7.754, -4.474, -7.919], [-6.127, -1.765, -7.916], [-4.563, -4.398, -7.885], [-3.146, -1.791, -7.878], [-4.662, 0.878, -7.862], [-3.022, 3.572, -7.854], [-1.51, 0.929, -7.849], [-6.157, -5.339, -7.34], [-7.705, -2.678, -7.322], [-4.616, 2.689, -7.29], [-3.075, 0.015, -7.285], [-6.16, -0.007, -7.204], [-4.634, -2.659, -7.185], [-3.092, 5.327, -7.181], [-9.233, -5.324, -7.161], [-7.691, -2.664, -5.389], [-6.155, -0.001, -5.335], [-4.612, 2.675, -5.365], [-6.15, -5.33, -5.397], [-4.62, -2.66, -5.326], [-3.073, 0.008, -5.362], [-9.228, -5.323, -5.313], [-0.001, 0.004, -5.324], [-9.222, -1.771, -4.734], [-4.621, -4.443, -4.722], [-3.074, -1.77, -4.725], [-7.679, -4.436, -4.73], [-6.162, -1.777, -4.718], [-4.613, 0.895, -4.729], [-3.083, 3.554, -4.702], [-1.544, 0.888, -4.703], [-9.23, -1.776, -2.831], [-4.615, -4.441, -2.831], [-3.077, -1.776, -2.831], [-7.692, -4.441, -2.831], [-6.153, -1.776, -2.831], [-4.615, 0.888, -2.831], [-3.077, 3.553, -2.831], [-1.538, 0.888, -2.831], [-7.692, -6.217, -2.204], [-6.153, -3.553, -2.204], [-4.615, -0.888, -2.204], [-9.23, -3.553, -2.204], [-7.692, -0.888, -2.204], [-6.153, 1.776, -2.204], [-1.538, -0.888, -2.204], [-3.077, 1.776, -2.204], [-7.692, -6.217, -0.317], [-6.153, -3.553, -0.317], [-4.615, -0.888, -0.317], [-9.23, -3.553, -0.317], [-7.692, -0.888, -0.317], [-6.153, 1.776, -0.317], [-1.538, -0.888, -0.317], [-3.077, 1.776, -0.317], [-7.692, -2.664, 0.307], [-6.153, 0.0, 0.307], [-4.615, 2.664, 0.307], [-6.153, -5.329, 0.307], [-4.615, -2.664, 0.307], [-3.077, 0.0, 0.307], [-9.23, -5.329, 0.307], [0.0, 0.0, 0.307], [-7.692, -2.664, 2.2], [-6.153, 0.0, 2.2], [-4.615, 2.664, 2.2], [-6.153, -5.329, 2.2], [-4.615, -2.664, 2.2], [-3.077, 0.0, 2.2], [-9.23, -5.329, 2.2], [0.0, 0.0, 2.2], [-7.692, -6.217, 2.831], [-6.153, -3.553, 2.831], [-4.615, -0.888, 2.831], [-9.23, -3.553, 2.831], [-7.692, -0.888, 2.831], [-6.153, 1.776, 2.831], [-1.538, -0.888, 2.831], [-3.077, 1.776, 2.831], [-7.69, -6.217, 4.718], [-6.151, -3.554, 4.718], [-4.613, -0.891, 4.718], [-9.228, -3.552, 4.718], [-7.69, -0.891, 4.718], [-6.151, 1.773, 4.717], [-1.536, -0.889, 4.717], [-3.075, 1.775, 4.718], [-9.228, -1.776, 5.35], [-4.612, -4.444, 5.348], [-3.073, -1.78, 5.347], [-7.689, -4.44, 5.351], [-6.151, -1.778, 5.351], [-4.611, 0.885, 5.35], [-3.074, 3.552, 5.347], [-1.536, 0.888, 5.35], [-4.61, -4.448, 7.232], [-3.067, -1.785, 7.231], [-3.073, 3.553, 7.231], [-4.61, 0.881, 7.237], [-6.15, -1.779, 7.239], [-1.534, 0.885, 7.237], [-7.69, -4.436, 7.238], [-9.229, -1.776, 7.237], [-4.606, -2.672, 7.854], [-3.069, -0.012, 7.859], [-7.691, -2.661, 7.866], [-9.228, -5.327, 7.861], [-6.148, -0.003, 7.863], [-4.603, 2.659, 7.859], [-7.687, -7.995, 7.862], [-6.152, -5.326, 7.863], [-4.608, -2.707, 9.736], [-3.054, -0.018, 9.744], [-9.226, -5.308, 9.746], [-6.157, -0.011, 9.757], [-4.601, 2.646, 9.748], [-7.704, -2.646, 9.762], [-0.003, 0.003, 9.752], [-6.15, -5.324, 9.753], [-6.148, -1.789, 10.377], [-1.535, 0.885, 10.388], [-3.059, -1.814, 10.404], [-4.596, 0.863, 10.385], [-7.695, -4.42, 10.396], [-9.252, -1.767, 10.4], [-3.077, 3.566, 10.419], [-4.608, -4.458, 10.416], [-4.603, -1.036, 11.845], [-3.009, 1.806, 11.886], [-7.726, -6.114, 11.923], [-6.188, -3.499, 11.922], [-6.016, 1.736, 12.013], [-9.19, -3.513, 12.001], [-1.562, -0.956, 12.034], [-7.829, -0.91, 12.021], [-6.141, -0.428, 13.52], [-3.75, 0.225, 13.537], [-1.355, 0.692, 13.678], [-9.694, -1.759, 13.801], [-4.416, -3.695, 13.814], [-6.886, -4.542, 13.916], [-1.712, 3.033, 13.996], [-4.271, 2.543, 13.891], [-3.141, -1.717, 14.775], [-5.824, -2.241, 15.01], [-3.459, 4.414, 15.097], [-8.427, -3.113, 15.208], [-8.113, -0.242, 15.205], [-7.797, -6.054, 15.747], [-2.756, 1.223, 15.502], [-5.438, 0.724, 15.393], [-4.147, -3.462, 16.507], [-6.57, -4.11, 16.529], [-1.958, 3.146, 16.714], [-4.532, 2.639, 16.522], [-7.226, -1.758, 17.054], [-10.045, -2.455, 17.203], [-1.893, -0.346, 17.136], [-4.557, -1.032, 16.977], [-6.363, 0.204, 18.231], [-5.923, -5.815, 18.213], [-0.981, 1.527, 18.601], [-3.696, 0.955, 18.204], [-5.557, -2.887, 18.642], [-8.179, -3.639, 18.394], [-3.286, 3.815, 18.667], [-2.904, -2.236, 18.424], [-4.614, -0.874, 19.635], [-7.288, -1.665, 19.752], [-9.831, -2.287, 19.753], [-2.123, -0.347, 19.768], [-4.729, -4.542, 20.278], [-7.145, -5.177, 20.273], [-2.659, 1.976, 20.31], [-5.184, 1.477, 20.174], [-3.856, -2.52, 21.338], [-6.499, -3.272, 21.726], [-9.12, -4.174, 21.206], [-4.243, 3.402, 21.401]]}}], "notes_on_the_results": {"notes": ["in 1 of its 4 cells the two crystals have mixed, so the interface isn't abrupt: the barrier there is that of the mixed layer found, and not of the contact's own crystal and face, and the interface energy includes the heat of that reaction, as far as this thin cell and short search let it go", "the search could add or remove atoms at the chemical potentials given, as if from a reservoir, and the interface energy includes what that gained; had the two crystals been their only source, with pure elements left over, the same cells would give 1.46 J/m², or less if those elements reacted in turn"]}, "run_times": ["structure search with the learned potential PET-MAD, 8 runs (170 to 218 atoms): 554 to 1,208 s each on 16 vCPUs (AMD EPYC, Intel Xeon).", "r²SCAN relaxation in our DFT code, 4 runs (203 to 218 atoms): 237 to 662 s each on 16 vCPUs (AMD EPYC, Intel Xeon).", "r²SCAN single point in our DFT code (203 atoms): 1,903 s on 16 vCPUs (AMD EPYC).", "r²SCAN single point in our DFT code, 3 runs (204 to 218 atoms): 295 to 417 s each on 16 vCPUs (AMD EPYC)."]}